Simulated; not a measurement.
{"formula": "CaF2", "space_group": "P6_3/mmc", "property": "quasiparticle band gap", "method": {"name": "G₀W₀ from r²SCAN, without phonons or spin–orbit coupling", "program": "dft", "known_error": "In our tests on 11 crystals to which it gave over 7 eV, G₀W₀ from r²SCAN missed the measured band gap by 0.45 eV on average and by up to 0.9, and was too wide in all five oxides and too narrow in three of four fluorides."}, "notes": ["Excitons absorb light below this gap: in our calculations on halides by 0.1 eV in a network with a narrow gap, as in PbI₂, and by 0.5 to 2.3 eV where the gap is wide or the complexes are separate, as in NaCl, LiF and Cs₂TiBr₆.", "The DFT code gives the quasiparticle levels, and our own scripts extrapolate them in plane waves and k-points and interpolate them onto a denser mesh of k-points.", "Coordinates of k are in the reciprocal axes of the conventional cell."], "caution": "Some of these results are doubtful; see the notes after them.", "values": {"band_gap_eV": 10.62, "gap_type": "direct, or nearly so", "valence_top_at": "Γ", "conduction_bottom_at": "Γ", "least_direct_gap_eV": 10.62, "numerical_error_eV": 0.11, "quasiparticle_weight_at_valence_top": 0.8, "quasiparticle_weight_at_conduction_bottom": 0.88, "gap_between_the_same_states_in_r²SCAN_eV": 6.94, "gap_between_the_same_states_with_bare_exchange_eV": 19.3}, "measured": ["Measured on CaF2 (fluorite, Fm-3m): band gap 12.2 eV (low temperature).", "Measured on CaF2 (Fm-3m): band gap 12.0 eV.", "Measured on CaF2 (Fm-3m): smallest direct gap 12.1 eV (far-UV reflectance).", "Measured on CaF2 (fluorite, Fm-3m): smallest direct gap 11.7 eV (single crystal, Γ15-Γ1 interband transition, above exciton peak, reflection spectra)."], "structure": {"cell": {"a": 3.861, "c": 5.579}, "sites": [["Ca", "2c", "1/3", "2/3", 0.25], ["F", "2a", 0, 0, 0], ["F", "2d", "1/3", "2/3", 0.75]], "relaxed_in": "r²SCAN", "starting_structure": "a calculated one from the Materials Cloud three-dimensional crystals database, as copied in the data set Massive Atomic Diversity"}, "ground_state": {"method": "r²SCAN", "program": "dft", "energy_above_hull_meV_per_atom": 191, "band_gap_eV": 6.94, "magnetic_order": "none"}, "notes_on_the_results": {"notes": ["Other k-points, in another valley or along a flat band, lie so near an edge in energy that whether the gap is direct is too close to tell. Taken at face value, the valence band is 0.04 eV lower at a point near k = (0.09, 0.09, 0) than at Γ.", "On 144 k-points, with the screening and the empty bands cut off at 100 eV, G₀W₀'s gap is an unconverged 10.00 eV. Extrapolating the mesh, from 48 and 144 points, changes that by 0.00 eV. Extrapolating the basis, by runs with harder PAW files and cutoffs of up to 400 eV on a coarser mesh, and by a remainder that is fitted to higher cutoffs in small cells, changes it by +0.61 eV. The numerical error is about ±0.11 eV, mostly from the basis.", "Leaving out phonons usually makes so wide a gap wider than the real one, but G₀W₀ itself can fall short here, and the two errors then partly cancel: against measured gaps with the phonons' narrowing removed, G₀W₀ from r²SCAN was 0.3 eV too narrow in MgO and 0.9 in LiF.", "The remaining notes are on the crystal's structure and ground state.", "The crystal lies 191 meV per atom above another structure of this formula, a measured one (COD 2300449) in space group Fm-3m."]}, "run_times": {"this_property": ["G₀W₀@r²SCAN quasiparticle energies with their ground state, 6 runs (6 atoms): from 6 s (2×2×2 k-mesh, 188 bands, 100 eV screening cutoff) to 33 s (2×2×2 k-mesh, 1,333 bands, 400 eV screening cutoff) on 4 vCPUs (AMD EPYC), summing to 85 s.", "r²SCAN single point with band energies (6 atoms, 144 k-points, bands at 22 k-points): 5 s on 4 vCPUs (AMD EPYC).", "Together these used 6.0 vCPU-minutes."]}}